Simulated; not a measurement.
{"step": "Mo(NH2)Cl4* → Mo(HCl)(NH)Cl3*", "face": "β-Mo₂N(001)", "about": "Part of a network of reactions for the thermal atomic layer deposition of Mo2N on itself. The slab was cut from the crystal at rev-vdW-DF2's lattice (a = 4.244, c = 7.987 Å), and is 10.3 Å thick, with its lowest 67% of atoms held and Mo and N outermost. In rev-vdW-DF2 it had the lowest surface energy of 12 endings with the film's own formula, of 8 low-index faces that aren't polar, each in its smallest cell. In rev-vdW-DF2's tests of this slab with Cl, CO and an adatom, a finer k-mesh than the energies' moved an energy of adsorption by up to 0.03 eV (1.3%), a wider cell (where the site was the same) by 0.01 eV (0.4%), and more held layers by 0.01 eV (0.6%), where the percentages are of those energies' mean size. In rev-vdW-DF2 3.5% of the bulk crystal's phonon modes are imaginary, down to 125i cm⁻¹, so it may distort, though this slab didn't. By that functional's static energies this ending would take up more N wherever the film is stable, so a lone fragment here binds to a face that would probably be partly covered. Vibrations are taken on a rigid slab, so by the reduced mass the stretch of a bond to one of its N, other than H's, can be a quarter or more too low. The film is taken to be this form of the crystal, though it may grow in another, or be amorphous.", "method": "Plane-wave PAW DFT in our DFT code. rev-vdW-DF2 made the structures and vibrations, from starts that learned potentials proposed, and r²SCAN+rVV10, optB88-vdW and RPBE are single points on those structures. optB88-vdW is close kin to rev-vdW-DF2, so their agreement shows little, and RPBE has no dispersion, so it binds large fragments too weakly. A star marks what is adsorbed. Each fragment is alone in its cell on a clean face, where a film that grows is crowded and rough. Energies are electronic, with no zero-point energy unless they say so. The slab is Mo72N36, with its lowest 72 atoms held, in a cell of 1.08 nm² by 27.5 Å, with a dipole correction. Its k-mesh is 2×2 shifted for structures and 3×3 shifted for energies, which are extrapolated from a Gaussian smearing of 0.2 eV. Each energy had a search for lower electronic states. rev-vdW-DF2's also tested for a magnet, and the other methods have spin only where it found one. Wavenumbers are with the slab held still, so by the reduced mass the stretch of a bond to one of its atoms is too low, by up to about half where that atom is much the lighter. Reactants and products are each at their lowest found, and apart, from runs that aren't among those timed here. Atoms count as bonded within 1.22 times the sum of their covalent radii plus 0.1 Å, and hollows of different stacking aren't told apart.", "search": "The learned potential PET-MAD began 18 scans and 40 guesses with the bonds half made, and refined the lowest, which it also tried at 24 other places. Another learned potential climbed from 32 copies of the lowest tops. DFT tried 2 of the lowest paths, and a lower one may exist. Moves between sites and conformers are taken to be faster than the step. One calculator jumped between all these structures, which is the likely cause of any warning on its trajectory's energy.", "known_errors": ["Against 15 barriers of small molecules on Ru, Rh, Ir and NiAl, derived from measurements (three are those of functionals that match molecular beams, one of them RPBE), the mean absolute error was 0.41 eV (46% of the mean size) in rev-vdW-DF2, 0.50 (55%) in r²SCAN+rVV10, 0.35 (39%) in optB88-vdW and 0.16 (18%) in RPBE. On average rev-vdW-DF2 put the 7 from the gas 0.56 eV (77%) too low, the 5 splittings on the surface 0.29 eV (31%) too low and the 3 recombinations 0.28 eV (22%) too high. In rev-vdW-DF2, 29 differences between them of over 0.2 eV (0.87 on average) were 58% off, and 86% had the right sign. So rev-vdW-DF2 missed our pass mark (0.2 eV and 25%, with differences under 50% off and 85% right in sign). RPBE met it. Trends between faces are barely tested. No measured case had a halogen, a precursor or a large ligand, or was on Mo or a silicide.", "In all 26 whole reactions that were checked against tabulated enthalpies (of metal halides, carbonyls and RuO₄), all four methods put the way from the gaseous precursor to the film too far uphill, by a mean 1.6 to 1.9 eV a molecule (47% to 57% of the mean size). Their spread doesn't show this error, and how it's shared among the steps is unknown.", "A random 162 steps were searched again on PET-MAD alone, about three times as hard and from another seed. In rev-vdW-DF2 its top was over 0.1 eV lower (about 14% of a typical barrier) in 24, and that much higher in 11. Only 10 of the lower ones were converged saddles that lead to the products, and those were at most 0.5 eV lower.", "As a test of the program alone, VASP made r²SCAN+rVV10 single points on the same structures for 1099 steps of smaller fragments without spin. Its barriers differed from our DFT code's by a mean 0.004 eV (0.6% of their mean size), and by at most 0.03."], "outcome": "The top is a saddle that was converged on DFT's forces, with a negative curvature along its mode. DFT relaxations from its two sides gave the structures before and after it. Those could stop at 0.05 eV/Å, so either may be a shelf and no true minimum.", "top_above_the_reactants_eV": {"rev-vdW-DF2": 1.61, "r²SCAN+rVV10": 1.97, "optB88-vdW": 1.67, "RPBE": 1.66, "range": "0.36 eV, 21% of their mean size (0.36 eV without RPBE)"}, "reaction_energy_eV": {"rev-vdW-DF2": 1.33, "r²SCAN+rVV10": 1.68, "optB88-vdW": 1.36, "RPBE": 1.33, "range": "0.35 eV, 25% of their mean size (0.35 eV without RPBE)", "signs": "agree"}, "rates": {"about": "By transition-state theory, at kT/h over the highest in free energy of the top and the two sides, with no tunnelling, diffusion or count of equivalent paths. Where two fragments meet, a constant is per site, and is to be multiplied by both coverages. The adsorbate's atoms vibrate harmonically on a rigid slab, with imaginary modes and those under 50 cm⁻¹ raised to that, which understates the entropy of what is loosely bound.", "°C": [200, 300, 400], "forward": {"rev-vdW-DF2_zero_point_change_to_the_top_eV": -0.21, "rev-vdW-DF2_prefactor_over_the_top_at_300_°C_per_s": "1.5e+13", "log10_rate_constant_per_s": {"rev-vdW-DF2": [-1.9, 0.8, 2.7], "r²SCAN+rVV10": [-5.7, -2.3, 0.0], "optB88-vdW": [-2.5, 0.3, 2.3], "RPBE": [-2.4, 0.4, 2.4], "range": [3.8, 3.1, 2.7], "range_without_RPBE": [3.8, 3.1, 2.7]}}, "backward": {"rev-vdW-DF2_zero_point_change_to_the_top_eV": -0.05, "rev-vdW-DF2_prefactor_over_the_top_at_300_°C_per_s": "1.1e+12", "log10_rate_constant_per_s": {"rev-vdW-DF2": [9.6, 10.0, 10.3], "r²SCAN+rVV10": [9.5, 9.9, 10.2], "optB88-vdW": [9.3, 9.7, 10.1], "RPBE": [9.1, 9.6, 9.9], "range": [0.5, 0.4, 0.4], "range_without_RPBE": [0.3, 0.3, 0.2]}}}, "in_rev-vdW-DF2": {"apart": {"Mo(NH2)Cl4*": "Mo to 4 Mo; Cl to 1 Mo (×3); N to 1 Mo", "Mo(HCl)(NH)Cl3*": "Mo to 4 Mo; Cl to 1 Mo (×3); N to 1 Mo"}, "along_the_path": {"before": {"eV_against_the_top_on_the_structures_mesh": -1.52, "parting_N6–H7_Å": 1.03, "forming_Cl4–H7_Å": 3.12, "bonded": "Mo to 4 Mo; Cl to 1 Mo (×3); N to 1 Mo"}, "top": {"eV_against_the_top_on_the_structures_mesh": 0.0, "parting_N6–H7_Å": 1.62, "forming_Cl4–H7_Å": 1.41, "bonded": "Mo to 4 Mo; Cl to 1 Mo (×3); N to 1 Mo"}, "after": {"eV_against_the_top_on_the_structures_mesh": -0.26, "parting_N6–H7_Å": 3.53, "forming_Cl4–H7_Å": 1.3, "bonded": "Mo to 4 Mo; Cl to 1 Mo (×3); N to 1 Mo"}}, "at_the_top": {"bonds_to_the_slab_Å": {"Mo1–Mo(s)": [2.82, 2.85, 2.87, 2.98], "Cl2–Mo(s)": [2.47], "Cl3–Mo(s)": [2.45], "Cl5–Mo(s)": [2.44], "N6–Mo(s)": [2.04]}, "own_bonds_Å": {"Mo1–Cl2": 2.47, "Mo1–Cl3": 2.45, "Mo1–Cl4": 2.72, "Mo1–Cl5": 2.46, "Mo1–N6": 1.97, "Cl4–H7": 1.41, "N6–H8": 1.03}, "bader_charge_e": -1.31, "bader_charges_e": {"Mo1": 1.18, "Cl2": -0.56, "Cl3": -0.55, "Cl4": -0.4, "Cl5": -0.55, "N6": -1.16, "H7": 0.37, "H8": 0.36}, "work_function_eV": {"clean": 4.15, "with_it": 4.59}, "d_band_centre_of_the_bonded_atoms_when_clean_eV": -0.3, "largest_move_of_a_slab_atom_Å": 0.14, "wavenumbers_cm-1": "360i 59 69 90 103 117 147 151 185 200 218 227 239 267 269 292 300 500 514 633 679 949 1587 3289", "structure_Å": "Mo1 0.00 0.00 1.79; Cl2 1.71 1.73 2.22; Cl3 -1.65 1.77 2.21; Cl4 -0.40 -0.61 4.41; Cl5 1.77 -1.66 2.18; N6 -1.47 -1.32 1.82; H7 -0.90 -1.38 3.34; H8 -2.40 -1.20 2.25; Mo(s) 1.54 1.56 -0.24; Mo(s) -1.42 -1.38 -0.21; Mo(s) 1.49 -1.37 -0.22; Mo(s) -1.38 1.54 -0.21"}}, "doubts": ["Some of these results are doubtful; see the notes after them."], "notes_on_the_results": {"doubts": ["Mo(NH2)Cl4* has a moment in r²SCAN+rVV10 that differs from rev-vdW-DF2's by over 2 μB, so that energy may include the slab's own magnetism."]}, "run_times": ["a search for a fragment's poses with the learned potential PET-MAD (116 atoms): 889 s on 16 vCPUs (AMD EPYC).", "a search for a step's saddles with the learned potential PET-MAD (116 atoms): 1,197 s on 16 vCPUs (AMD EPYC).", "rev-vdW-DF2 search for a saddle and its ends in our DFT code, with the learned potential PET-MAD choosing the steps (116 atoms): 1,227 s on 16 vCPUs (AMD EPYC).", "rev-vdW-DF2 relaxation of a slab in our DFT code (108 atoms): 56 s on 16 vCPUs (AMD EPYC).", "rev-vdW-DF2 single point on a slab in our DFT code, with a search for lower electronic states, 3 runs (108 to 116 atoms): 31 to 1,487 s each on 16 vCPUs (AMD EPYC, Intel Xeon).", "r²SCAN+rVV10 single point on a slab in our DFT code, with a search for lower electronic states, 2 runs (108 to 116 atoms): 202 to 227 s each on 16 vCPUs (AMD EPYC).", "optB88-vdW single point on a slab in our DFT code, with a search for lower electronic states, 2 runs (108 to 116 atoms): 95 to 193 s each on 16 vCPUs (Intel Xeon).", "RPBE single point on a slab in our DFT code, with a search for lower electronic states, 2 runs (108 to 116 atoms): 72 to 122 s each on 16 vCPUs (AMD EPYC, Intel Xeon).", "searches for saddles and their ends with a learned potential, and not DFT (116 atoms): 32 s on one shared H100.", "rev-vdW-DF2 force constants of an adsorbate by finite differences in our DFT code, 2 runs (116 atoms): 497 to 504 s each on 16 vCPUs (AMD EPYC)."]}